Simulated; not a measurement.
{"formula": "PrSm3S6", "space_group": "P2_1/m", "property": "relaxed structure and formation energy", "method": {"name": "r²SCAN+rVV10", "program": "our DFT code"}, "notes": ["A learned potential took the relaxation's first steps, and DFT finished it. No distortion of lower symmetry was looked for, except any that an order of spins or orbitals brings, so the crystal may be unstable against one.", "The hull is built from a list of measured and predicted phases of these elements, in the same method. Most of those were relaxed by a learned potential and then loosely by DFT, which in a few left the potential's cell as it was.", "A label such as Sm1 counts that element's sites, in the structure's order.", "The formation energy is relative to double hcp Pr, rhombohedral Sm and orthorhombic S₈.", "Our list of phases has no other structure of this formula, so none was compared.", "Pr and Sm are calculated as trivalent, with their 4f electrons held in the core, so those moments and levels are left out. Their PAW files are pslibrary's, regenerated with an added f projector that was set by agreement with VASP.", "Holding 4f in the core leaves false steps in formation energy from one lanthanide to the next. The energy above the hull mostly cancels these steps. A frozen 4f shell overstates the lanthanides' contraction. In our r²SCAN tests against measured cells, insulators' volumes were typically 2% too large with Pr or Nd and 1 to 2% too small with Dy to Tm, against 0.5% too large with Y, La or Lu. Sm's empty 4f level may really lie below the conduction band, and narrow the gap.", "The gap in r²SCAN+rVV10 is typically 20 to 30% too narrow, by our tests."], "structure": {"cell": {"a": 11.21, "b": 4.051, "c": 11.527, "beta": 108.5}, "sites": [["Pr", "2e", 0.0478, 0.25, 0.1925], ["Sm", "2e", 0.1617, 0.25, 0.5853], ["Sm", "2e", 0.4374, 0.25, 0.3313], ["Sm", "2e", 0.681, 0.25, 0.0036], ["S", "2e", 0.1154, 0.25, 0.9625], ["S", "2e", 0.3971, 0.25, 0.5605], ["S", "2e", 0.4793, 0.25, 0.112], ["S", "2e", 0.7403, 0.25, 0.7747], ["S", "2e", 0.8071, 0.25, 0.2514], ["S", "2e", 0.917, 0.25, 0.5971]], "relaxed_in": "r²SCAN+rVV10", "before_relaxation": {"source": "a calculated one from the Alexandria database", "space_group": "P2_1/m", "cell": {"a": 11.275, "b": 4.08, "c": 11.576, "beta": 108.34}, "sites": [["Pr", "2e", 0.0468, 0.25, 0.1914], ["Sm", "2e", 0.1613, 0.25, 0.5853], ["Sm", "2e", 0.4363, 0.25, 0.3313], ["Sm", "2e", 0.6812, 0.25, 0.0035], ["S", "2e", 0.1146, 0.25, 0.9622], ["S", "2e", 0.3985, 0.25, 0.5621], ["S", "2e", 0.4775, 0.25, 0.111], ["S", "2e", 0.7412, 0.25, 0.7751], ["S", "2e", 0.8079, 0.25, 0.2513], ["S", "2e", 0.9172, 0.25, 0.5971]]}}, "values": {"formation_energy_eV_per_atom": -2.406, "energy_above_hull_meV_per_atom": 26, "band_gap_eV": 1.28, "gap_is_direct": true, "least_direct_gap_eV": 1.28, "density_g_per_cm3": 5.25, "volume_Å3_per_atom": 24.82, "magnetic_order_without_4f_moments": "none", "dimensions_of_bonding": 3, "is_polar": false, "nearest_neighbours_Å": {"Sm–S": 2.71, "Pr–S": 2.93}, "neighbours": {"Pr": "8 S at 2.93 to 3.09 Å", "Sm1 and Sm2": "6 S at 2.71 to 2.85 Å [SmS₆ octahedron, angles 82 to 99°]", "Sm3": "7 S at 2.75 to 2.98 Å", "S1": "3 Pr (2 at 2.93 and 1 at 2.98 Å) and 2 Sm at 2.98 Å", "S2 and S3": "4 Sm at 2.71 to 2.91 Å", "S4": "3 Sm (2 at 2.83 and 1 at 2.92 Å) and 2 Pr at 3.05 Å", "S5": "3 Sm (2 at 2.71 and 1 at 2.76 Å) and 1 Pr at 2.98 Å", "S6": "3 Sm (1 at 2.79 and 2 at 2.85 Å) and 2 Pr at 3.09 Å"}, "shortest_distances_of_other_pairs_Å": {"Pr–Sm": 4.0}, "lowest_mixture_of_other_formulas": [{"formula": "Sm2S3", "space_group": "Pnma", "share_of_atoms": 0.5, "formation_energy_eV_per_atom": -2.435, "structure_is_from": "the Materials Project"}, {"formula": "PrSmS3", "space_group": "Pnma", "share_of_atoms": 0.5, "formation_energy_eV_per_atom": -2.43, "structure_is_from": "Alexandria"}], "energy_above_that_mixture_meV_per_atom": 26}, "notes_on_the_results": {"notes": ["Through its 8 S, Pr shares faces with 2 Pr and 1 Sm, edges with 2 Pr and 6 Sm, and corners with 6 Sm. Through its 6 S, Sm1 shares edges with 3 Pr and 4 Sm, and corners with 2 Pr and 5 Sm (Sm–S–Sm 119 to 129°). Through its 6 S, Sm2 shares edges with 1 Pr and 6 Sm, and corners with 2 Pr and 4 Sm (Sm–S–Sm 119 to 142°). Through its 7 S, Sm3 shares a face with 1 Pr, edges with 2 Pr and 6 Sm, and corners with 2 Pr and 3 Sm.", "The relaxed crystal is itself among the listed phases, one built by analogy with a form of PrY₃S₆.", "No moments survive from a start with parallel spins.", "The band gap is direct, at Γ."], "on_the_method": {"known_error": "On compounds with a large volume per atom in our tests, it missed measured formation enthalpies by 0.06 eV per atom and volumes by 1.7% on average. Its competing phases and elements may have used any of our builds. Put on one zero, their energies agreed within 0.13 meV per atom in nine of ten, but about one magnetic run in fifty ended in another state."}}, "run_times": {"relaxation_and_ground_state": ["The learned potential PET-OMat, first guess at the structure, which DFT may not use (20 atoms): 6 s on 4 vCPUs (Intel Xeon).", "Our DFT code, r²SCAN+rVV10 single point, 2 runs (20 atoms): 11 s (84 k-points) and 16 s (20 k-points, spin-polarised) on 16 vCPUs (Intel Xeon).", "Our DFT code, r²SCAN+rVV10 relaxation (20 atoms, 20 k-points, 6 steps): 14 s on 16 vCPUs (Intel Xeon).", "Our DFT code, r²SCAN+rVV10 single point with band energies (20 atoms, 18 k-points, bands at 60 k-points): 13 s on 16 vCPUs (Intel Xeon).", "Our DFT code, r²SCAN+rVV10 single point with band energies (20 atoms, 18 k-points, bands at 5 k-points): 17 s on 4 vCPUs (Intel Xeon).", "Together these used 16 vCPU-minutes."]}}